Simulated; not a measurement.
{"formula": "SrTeO4", "space_group": "Pbcn", "property": "point defect", "of": {"defect": "interstitial O"}, "method": {"name": "HSE06 supercell at one k-point, with the atoms held where r²SCAN left them after a search in PBEsol, and corrected for its size", "program": "VASP 6.6.1, with our DFT code for the band gap and the permittivities, and pydefect 0.10.1 for the correction", "known_error": "This sort of defect wasn't checked systematically, but donors' levels deeper than 0.1 eV were 0.3 eV from measured ones on average, and anion vacancies' 0.5 eV."}, "notes": ["Charges from +2 to −2 were calculated, in a supercell of 96 atoms whose images lie 11.2 Å apart. There, at one mean-value k-point, away from Γ, VASP relaxed 16 defect structures with PBEsol, and then, with r²SCAN, the best at each charge that the defect held. A relaxation stops, often at its first step in the second functional, once it is predicted to gain under 4 meV more in the first or 8 meV in the second, and that gain is counted. One that runs out of steps may have up to 50 meV left. The size correction (after Kumagai and Oba) uses a static permittivity of 7.2 to 12.7 by axis.", "Each charge's spin was chosen at a k-point that splits degenerate levels, and in PBEsol unless another came close there, so a higher one may be the true one. Only its likeliest places were calculated, so a lower one may have been missed. Only the nearest neighbours are listed, so longer bonds may be left out.", "The remaining notes are on the crystal's structure and ground state.", "The gap in r²SCAN is typically 20 to 30% too narrow, by our tests."], "caution": "Some of these results are doubtful; see the notes after them.", "structure": {"cell": {"a": 5.6, "b": 13.15, "c": 5.03}, "sites": [["Sr", "4c", 0, 0.1664, 0.25], ["Te", "4c", 0, 0.4302, 0.25], ["O", "8d", 0.1874, 0.4577, 0.5724], ["O", "8d", 0.2143, 0.3333, 0.1314]], "relaxed_in": "r²SCAN", "starting_structure": "a measured one from the Crystallography Open Database"}, "values": {"host_band_gap_eV": 4.32, "stable_charges": [1, 0, -1, -2], "further_charges_may_be_stable": true, "transition_levels": [{"charges": "+1/0", "above_valence_band_eV": 1.84, "below_conduction_band_eV": 2.48}, {"charges": "0/-1", "above_valence_band_eV": 3.18, "below_conduction_band_eV": 1.14}, {"charges": "-1/-2", "above_valence_band_eV": 3.18, "below_conduction_band_eV": 1.14}]}, "ground_state": {"method": "r²SCAN", "program": "our DFT code", "energy_above_hull_meV_per_atom": 0, "magnetic_order": "none"}, "notes_on_the_results": {"notes": ["VASP then ran HSE06 on five of the defect's structures and on the perfect cell, with the atoms held. Those are the states that were stable in r²SCAN or might become so, and the hybrid hasn't tested any other charge. The valence-band top is the perfect cell's highest level, moved by r²SCAN's step from its k-point to the true top, and the gap of 4.3 eV is HSE06's by our DFT code. These values leave out spin–orbit coupling, which hardly changes the ground state's gap.", "The study in r²SCAN has these doubts. At a charge of +2, but for the move of the valence-band top to HSE06's, holes are bound hardly more deeply than in the perfect crystal, if at all, and may lie on the host. So that charge isn't counted. Whether a charge more positive than +1 is stable isn't known, since that turns on an energy that this method can't give. The hybrid ran only on its structures, so a level beside a charge of +2 isn't settled here either.", "As the Fermi level rises through the gap, the defect's charge goes from +1 to 0, then −1, then −2. (+1/0) lies 1.84 eV above the valence-band top and 2.48 eV below the conduction-band bottom. (0/−1) lies 3.18 eV above the valence-band top and 1.14 eV below the conduction-band bottom. (−1/−2) lies 3.18 eV above the valence-band top and 1.14 eV below the conduction-band bottom.", "Counting from the valence-band top, the study from r²SCAN's energies, in the same gap, has (+2/+1) at 0.17 eV; (+1/0) at 1.84 eV; (0/−1) at 2.85 eV; (−1/−2) at 3.19 eV. Not all of that study's levels are settled.", "At a charge of −2, it has 1 Te at 1.92 Å and 3 Sr at 2.55 to 2.69 Å, and one O atom has moved 0.9 Å away from it. At a charge of −1, with one unpaired electron and 92% of the atoms' spin on two O, it has 1 Te at 1.99 Å, 1 O at 2.13 Å and 2 Sr at 2.58 Å, and one O atom has moved 0.8 Å away from it. At a charge of 0, it has 1 O at 1.49 Å. At a charge of +1, with one unpaired electron and 91% of the atoms' spin on two O, it has 1 O at 1.35 Å.", "At a charge of +2, HSE06 leaves a force of 2.1 eV/Å, net of any in the perfect cell, on an atom of a localised state that misses being stable by 0.38 eV, so that state might gain up to some tenths of an eV by relaxing.", "The charge −1 is stable by only 0.01 eV, which is within this method's error, so it may not be stable at all. HSE06 often makes so wide a gap too narrow, by a few tenths of an eV or, in the widest, by over 2 eV, so levels may lie further from one edge or both than is given, and one just inside the true gap may be missed."]}, "run_times": {"this_property": ["Our DFT code, r²SCAN single point (24 atoms, 24 k-points): 13 s on 4 vCPUs (Intel Xeon 6975P-C).", "Our DFT code, HSE06 single point with band energies (24 atoms, 18 k-points, bands at 1 k-point): 83 s on 16 vCPUs (AMD EPYC).", "Our DFT code, r²SCAN single point with band energies (24 atoms, 64 k-points, bands at 4 k-points): 21 s on 4 vCPUs (AMD EPYC).", "Our DFT code, r²SCAN DFPT Γ-point phonons, permittivity and Born charges with their ground state (24 atoms, 24 k-points, further k-points of its own for the field's response): 5.6 min on 4 vCPUs (Intel Xeon Platinum 8259CL).", "pydefect, finite-size charge corrections, 19 runs: 2 to 3 s each on 4 vCPUs (AMD EPYC), summing to 50 s.", "Its runs, timed or not, include those on the perfect crystal, and the semilocal search for the defect's structures."]}}